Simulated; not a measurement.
{"formula": "Rh2SbTe2", "space_group": "P6_3/mmc", "property": "Mössbauer parameters", "of": {"nucleus": "121Sb"}, "method": {"name": "r²SCAN+rVV10", "program": "dft", "known_error": "In our tests its isomer shifts missed 16 measured ones by 0.5 mm/s on average, and its quadrupole couplings missed 83 measured ones of various elements, three of them Sb's, by 10% in the median."}, "notes": ["The parameters are for atoms at rest. Velocities are for the γ ray of 37.13 keV. The coupling is eQVzz, for the ground level's tabulated quadrupole moment Q of −543 mb (Stone, IAEA, INDC(NDS)-0833, 2021).", "The isomer shift is against InSb, from the density at the nucleus by a straight line that is fitted to the measured shifts of 16 sites. In our tests that line put InSb itself at +0.47 mm/s, and not at zero. How well it ranks similar crystals hasn't been tested.", "Spin–orbit coupling is left out, which can move the gradients at and beside Sb and Te. In our tests it moved some heavy elements' by next to nothing, and Bi's in Bi₂Se₃ by over half."], "structure": {"cell": {"a": 3.94, "c": 16.426}, "sites": [["Rh", "4e", 0, 0, 0.1648], ["Sb", "2c", "1/3", "2/3", 0.25], ["Te", "4f", "1/3", "2/3", 0.5813]], "relaxed_in": "r²SCAN+rVV10", "starting_structure": "a calculated one from the Alexandria database"}, "values": {"sites": {"Sb": {"isomer_shift_mm_per_s": 0.8, "quadrupole_coupling_mm_per_s": -7.27, "Vzz_1e21_V_per_m2": 16.6, "asymmetry": 0, "Vzz_axis": "along c"}}}, "ground_state": {"method": "r²SCAN+rVV10", "program": "dft", "energy_above_hull_meV_per_atom": 46, "magnetic_order": "none"}, "notes_on_the_results": {"notes": ["By Löwdin's projections, Sb's valence shell holds 1.61 s and 3.25 p electrons, of which the p orbital along the axis of Vzz holds 1.00 electrons, and the two across it 1.13 each on average. These counts move charge from anions to cations, so they compare only between sites with like neighbours, and to about 0.03 electron. In our tests an imbalance of under 0.2 electron followed the gradient poorly. In a few test crystals an s electron was worth about −19 mm/s of shift, and a p electron +1."]}, "run_times": {"this_property": ["r²SCAN+rVV10 single point with electric field gradients, 2 runs (10 atoms): 13 s (1,024 k-points) and 15 s (2,205 k-points) on 16 vCPUs (AMD EPYC).", "r²SCAN+rVV10 single point (10 atoms, 507 k-points): 34 s on 4 vCPUs (AMD EPYC).", "Together these used 9.7 vCPU-minutes."]}}